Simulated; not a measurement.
{"formula": "Sr2AlNbO6", "space_group": "Fm-3m", "property": "infrared spectrum", "method": {"name": "r²SCAN, from the harmonic vibrations at Γ and the Born charges", "program": "dft", "known_error": "In our tests of r²SCAN on 200 measured infrared and Raman lines of 41 crystals, half of the frequencies were within 1.6% and nine in ten within 7%, soft ones worst, but no intensity was compared with a measurement."}, "notes": ["By symmetry, the optical modes are A1g + Eg + 2T2g, seen in Raman spectra alone; 4T1u, seen in infrared spectra alone; and T1g + T2u, seen in neither.", "Only a few kinds of bond are examined in naming a mode's motion, so it may also stretch others.", "The lines are at their harmonic, transverse frequencies. Stability away from Γ wasn't calculated. Intensities are areas, averaged over directions and for a mole of the formula as it's written. A relative one has the largest as 100, and is null where symmetry forbids the line. Only the main shares of the kinetic energy are given.", "The remaining notes are on the crystal's structure and ground state.", "In a wide-gap oxide of Ti, V, Nb, Ta, Mo or W, the gap in r²SCAN is typically 0 to 15% below the measured edge of absorption, by our tests."], "values": {"infrared_active_lines": 4, "strongest_line_cm-1": 306, "its_intensity_km_per_mol": 6346, "total_intensity_km_per_mol": 11637, "highest_polar_longitudinal_frequency_cm-1": 782, "lines": [{"frequency_cm-1": 44, "symmetry": "T1g", "relative_intensity": null, "raman_active": false, "kinetic_energy": "O 100%"}, {"frequency_cm-1": 142, "symmetry": "T2g", "relative_intensity": null, "raman_active": true, "kinetic_energy": "Sr 100%"}, {"frequency_cm-1": 151, "symmetry": "T1u", "relative_intensity": 26, "raman_active": false, "kinetic_energy": "Sr 54%, O 30%"}, {"frequency_cm-1": 285, "symmetry": "T2u", "relative_intensity": null, "raman_active": false, "kinetic_energy": "O 100%"}, {"frequency_cm-1": 306, "symmetry": "T1u", "relative_intensity": 100, "raman_active": false, "kinetic_energy": "O 47%, Nb 45%"}, {"frequency_cm-1": 439, "symmetry": "T1u", "relative_intensity": 19, "raman_active": false, "kinetic_energy": "Al 83%", "motion": "stretches Al–O"}, {"frequency_cm-1": 463, "symmetry": "T2g", "relative_intensity": null, "raman_active": true, "kinetic_energy": "O 100%"}, {"frequency_cm-1": 551, "symmetry": "Eg", "relative_intensity": null, "raman_active": true, "kinetic_energy": "O 100%", "motion": "stretches Nb–O and Al–O"}, {"frequency_cm-1": 636, "symmetry": "T1u", "relative_intensity": 39, "raman_active": false, "kinetic_energy": "O 96%", "motion": "stretches Nb–O"}, {"frequency_cm-1": 849, "symmetry": "A1g", "relative_intensity": null, "raman_active": true, "kinetic_energy": "O 100%", "motion": "stretches Nb–O and Al–O"}]}, "structure": {"cell": {"a": 7.787}, "sites": [["Sr", "8c", 0.25, 0.25, 0.25], ["Al", "4a", 0, 0, 0], ["Nb", "4b", 0.5, 0.5, 0.5], ["O", "24e", 0.2455, 0, 0]], "relaxed_in": "r²SCAN", "starting_structure": "a calculated one from the Alexandria database"}, "ground_state": {"method": "r²SCAN", "program": "dft", "energy_above_hull_meV_per_atom": 0, "magnetic_order": "none"}, "notes_on_the_results": {"notes": ["The Born charges, as means over directions and each element's atoms, are 2.55 for Sr, 4.10 for Al, 6.23 for Nb and −2.57 for O. A line's dipole needn't follow from the mean Born charges, since their principal values run from −3.86 to −1.92 for O. A flat surface's strongest phonon polariton, at which the permittivity is −1, lies at 744 cm⁻¹, and most of its motion is that of lines of higher frequency than the one at 306 cm⁻¹.", "The remaining notes are on the crystal's structure and ground state.", "The crystal's relaxation began in space group I4/m with 10 atoms in the primitive cell, and ended within 0.03 Å of the higher symmetry of space group Fm-3m."]}, "run_times": {"this_property": ["r²SCAN DFPT Γ-point phonons, permittivity and Born charges with their ground state (10 atoms, 4×4×4 k-mesh, further k-points of its own for the field's response): 25 s on 16 vCPUs (Intel Xeon)."]}}